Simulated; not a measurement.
{"formula": "Y3Mg3RhAu2", "space_group": "P-62m", "property": "orbital make-up of the electronic states", "method": {"name": "r²SCAN, with Löwdin's projections of the states", "program": "our DFT code", "known_error": "In our tests on 61 crystals, our DFT code and VASP agreed within 0.05 eV on a centre and 1 point on a share nine times in ten, but another choice of orbitals often changes a share by 10 to 60% of itself, and typically moves a centre by 0.1 eV, or by 0.3 for an early metal's d and 0.7 for a metal's p."}, "notes": ["Our DFT code projects the states on free atoms' orbitals, made orthogonal by Löwdin's method, and our own script averages over energy, so counts and shares are approximate.", "A shell's centre is the mean energy of the middle 80% of its filled states, over all its element's atoms, and its marks are the means around their 10% and 90% points. Its count includes its share of the bonds, so a formally empty shell has one too.", "Energies are from the Fermi level, and states are counted down to −12 eV, or −17 for Y 4d. A shell may have gaps between its marks, so its centre is a mean and needn't be a level. Weight in a distant band can pull a mark far out, and the centre too.", "Densities of states are of both spins, and are converged to about 5%, except beside narrow peaks and in dips. Those at the Fermi level are averaged over about 0.1 eV, so beside a steep edge they take in its tail.", "The rest of the states lies in shells that aren't named, such as most elements' outer s, or in no orbital, as between the atoms. Most metals' empty p shells aren't projected on, so their neighbours' counts and shares take in part of that weight.", "The d shell of Y is wide enough to take in part of the neighbours' states, so its weight in the filled states and at the Fermi level can be too high.", "These states are calculated without spin–orbit coupling, which would split Au 5d."], "values": {"filled_shells": {"Y 4d": {"electrons_per_atom": 2.2, "centre_eV": -2.13, "lower_mark_eV": -5.4, "upper_mark_eV": -0.2}, "Rh 4d": {"electrons_per_atom": 8.8, "centre_eV": -2.28, "lower_mark_eV": -3.0, "upper_mark_eV": -1.3}, "Au 5d": {"electrons_per_atom": 9.6, "centre_eV": -5.27, "lower_mark_eV": -5.6, "upper_mark_eV": -4.8}}, "states_at_the_fermi_level_per_eV_per_atom": 0.95, "mean_states_per_eV_per_atom_in_ranges_from_the_fermi_level": {"−1.5 to 0 eV": 0.5, "−0.3 to 0 eV": 0.7, "0 to 0.3 eV": 0.92, "0 to 1.5 eV": 0.63}, "shares_at_the_fermi_level_percent": {"Y 4d": 54, "Rh 4d": 6, "Au 5d": 2, "the rest": 39}, "states_at_the_fermi_level_per_eV_per_atom_of_its_element": {"Y 4d": 1.53, "Rh 4d": 0.48, "Au 5d": 0.071}}, "structure": {"cell": {"a": 7.414, "c": 4.176}, "sites": [["Y", "3f", 0.4027, 0, 0], ["Mg", "3g", 0.7621, 0, 0.5], ["Rh", "1a", 0, 0, 0], ["Au", "2d", "1/3", "2/3", 0.5]], "relaxed_in": "r²SCAN", "starting_structure": "a calculated one from the Open Quantum Materials Database"}, "ground_state": {"method": "r²SCAN", "program": "our DFT code", "energy_above_hull_meV_per_atom": 21, "magnetic_order": "none"}, "notes_on_the_results": {"notes": ["Within 1.5 eV of the Fermi level the density of states, per eV and atom and averaged over about 0.1 eV, is highest (1.08) at +0.35 eV. It stays above half of that from −0.23 to +0.72 eV. Within 1.5 eV of the Fermi level it is lowest (0.24) at +1.30 eV."]}, "run_times": {"this_property": ["Our DFT code, r²SCAN single point with density of states (9 atoms, 324 k-points, 1,600-point k-mesh for the density of states): 22 s on 16 vCPUs (AMD EPYC)."]}}